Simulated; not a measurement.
{"formula": "Sr2ZnBiP", "space_group": "P2_1/m", "property": "point defect", "of": {"defect": "O on Bi's site"}, "method": {"name": "HSE06 supercell at one k-point, with the atoms held where r²SCAN+rVV10 left them after a search in PBEsol, and corrected for its size", "program": "VASP 6.6.1, with our DFT code for the band gap and the permittivities, and pydefect 0.10.1 for the correction"}, "notes": ["Charges from +1 to −3 were calculated, in a supercell of 50 atoms whose images lie 11.2 Å apart. There, at one mean-value k-point, away from Γ, VASP relaxed 22 defect structures with PBEsol, and then, with r²SCAN+rVV10, the best at each charge that the defect held. A relaxation stops, often at its first step in the second functional, once it is predicted to gain under 4 meV more in the first or 8 meV in the second, and that gain is counted. One that runs out of steps may have up to 50 meV left. The size correction (after Kumagai and Oba) uses a static permittivity of 13 to 20 by axis.", "Only the nearest neighbours are listed, so longer bonds may be left out.", "The remaining notes are on the crystal's structure and ground state.", "Without spin–orbit coupling, the gap in r²SCAN+rVV10 of a compound of Pb, Bi or Po can be far wider than the real one, as it is in PbTe and Bi₂Te₃.", "With spin–orbit coupling a gap in r²SCAN+rVV10 is usually too narrow, so it needn't be nearer the real one than the gap without."], "caution": "Some of these results are doubtful; see the notes after them.", "values": {"host_band_gap_eV": 0.84, "stable_charges": [1, -1, -2], "transition_levels": [{"charges": "+1/-1", "above_valence_band_eV": 0.29, "below_conduction_band_eV": 0.55}, {"charges": "-1/-2", "above_valence_band_eV": 0.62, "below_conduction_band_eV": 0.22}]}, "structure": {"cell": {"a": 7.585, "b": 4.484, "c": 9.378, "beta": 106.74}, "sites": [["Sr", "2e", 0.1946, 0.25, 0.3932], ["Sr", "2e", 0.2259, 0.25, 0.9733], ["Zn", "2e", 0.5191, 0.25, 0.74], ["Bi", "2e", 0.6938, 0.25, 0.3014], ["P", "2e", 0.8286, 0.25, 0.8235]], "relaxed_in": "r²SCAN+rVV10", "starting_structure": "a calculated one from the Alexandria database"}, "ground_state": {"method": "r²SCAN+rVV10", "program": "our DFT code", "energy_above_hull_meV_per_atom": 3, "magnetic_order": "none"}, "notes_on_the_results": {"notes": ["VASP then ran HSE06 on six of the defect's structures and on the perfect cell, with the atoms held. Those are the states that were stable in r²SCAN or might become so, and the hybrid hasn't tested any other charge. The valence-band top is the perfect cell's highest level, moved by r²SCAN's step from its k-point to the true top, and the gap of 0.8 eV is HSE06's by our DFT code. These values leave out spin–orbit coupling, which narrows the ground state's gap by 0.14 eV.", "As the Fermi level rises through the gap, the defect's charge goes from +1 to −1, then −2. (+1/−1) lies 0.29 eV above the valence-band top and 0.55 eV below the conduction-band bottom. It takes more than one electron at once (negative U), and there the charge 0 lies 0.25 eV higher. (−1/−2) lies 0.62 eV above the valence-band top and 0.22 eV below the conduction-band bottom.", "Counting from the valence-band top, the study from r²SCAN+rVV10's energies, in the same gap, has (+1/−1) at 0.25 eV; (−1/−2) at 0.54 eV.", "At a charge of +1, it has 1 Zn at 1.93 Å and 3 Sr at 2.39 to 2.51 Å, where Bi had 2 Zn at 2.73 Å and 5 Sr at 3.54 to 3.64 Å (of which 2 Sr are now 4.43 to 4.55 Å away and 1 Zn is now 3.72 Å away), and lies 1.5 Å off the site, and one Zn atom has moved 2.4 Å towards the defect's site, and one Bi and one P have formed a bond of 2.82 Å. At a charge of −1, it has 1 Zn at 1.88 Å and 3 Sr at 2.43 to 2.56 Å, where Bi had 2 Zn at 2.73 Å and 5 Sr at 3.54 to 3.64 Å (of which 2 Sr are now 4.45 to 4.61 Å away and 1 Zn is now 3.81 Å away), and lies 1.5 Å off the site, and one Zn atom has moved 2.9 Å towards the defect's site. At a charge of −2, with one unpaired electron and 42% of the atoms' spin on two Zn, it has 1 Zn at 1.92 Å and 3 Sr at 2.38 to 2.54 Å, where Bi had 2 Zn at 2.73 Å and 5 Sr at 3.54 to 3.64 Å (of which 2 Sr are now 4.41 to 4.60 Å away and 1 Zn is now 3.78 Å away), and lies 1.6 Å off the site, and one Zn atom has moved 2.8 Å towards the defect's site.", "That near the conduction-band bottom, and at so high a charge, (−1/−2) may not lie in the gap at all, given the error of the correction for the cell's size."], "on_the_method": {"known_error": "Twenty donors' levels were 0.13 eV from measured ones on average, but the eight deeper than 0.1 eV were 0.3 off and the worst 1.2."}}, "run_times": {"this_property": ["Our DFT code, r²SCAN single point, 2 runs (10 atoms): 10 s (36 k-points) and 22 s (120 k-points) on 4 vCPUs (AMD EPYC).", "Our DFT code, r²SCAN single point with band energies (10 atoms, 72 k-points, bands at 134 k-points): 13 s on 16 vCPUs (AMD EPYC).", "Our DFT code, r²SCAN single point with band energies, 2 runs (10 atoms, 72 k-points): 16 s (bands at 16 k-points) and 16 s (bands at 15 k-points) on 4 vCPUs (AMD EPYC).", "Our DFT code, HSE06 single point with band energies (10 atoms, 50 k-points, bands at 1 k-point): 1.7 min on 16 vCPUs (AMD EPYC).", "Our DFT code, r²SCAN single point with band energies (10 atoms, 72 k-points, bands at 4 k-points): 19 s on 4 vCPUs (Intel Xeon).", "Our DFT code, r²SCAN DFPT Γ-point phonons, permittivity and Born charges with their ground state (10 atoms, 120 k-points, further k-points of its own for the field's response): 1.9 min on 16 vCPUs (AMD EPYC).", "pydefect, finite-size charge corrections, 29 runs: 1 to 4 s each on 4 vCPUs, summing to 69 s.", "Its runs, timed or not, include those on the perfect crystal, and the semilocal search for the defect's structures."]}}